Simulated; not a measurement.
{"formula": "La3Ni4Si2", "space_group": "C2/m", "property": "relaxed structure and formation energy", "method": {"name": "r²SCAN", "program": "dft", "known_error": "On alloys and other crystals with few anions or none in our tests, it missed measured formation enthalpies by 0.05 eV per atom and volumes by 1.5% on average. Its competing phases and elements may have used any of our builds. Put on one zero, their energies agreed within 0.13 meV per atom in nine of ten, but about one magnetic run in fifty ended in another state."}, "notes": ["A learned potential took the relaxation's first steps, and DFT finished it. No distortion of lower symmetry was looked for, except any that an order of spins or orbitals brings, so the crystal may be unstable against one.", "The hull is built from a list of measured and predicted phases of these elements, in the same method. Most of those were relaxed by a learned potential and then loosely by DFT, which in a few left the potential's cell as it was.", "In our tests the cohesive energies of 22 transition metals missed by 0.4 eV per atom on average, and a compound carries its elements' errors in proportion.", "The states at the Fermi level are averaged over about 0.1 eV.", "A label such as La1 counts that element's sites, in the structure's order.", "The formation energy is relative to double hcp La, ferromagnetic fcc Ni and diamond Si.", "Our list of phases has no other structure of this formula, so none was compared."], "structure": {"cell": {"a": 11.318, "b": 4.048, "c": 8.342, "beta": 112.25}, "sites": [["La", "2a", 0, 0, 0], ["La", "4i", 0.3737, 0, 0.3046], ["Ni", "4i", 0.1696, 0, 0.4386], ["Ni", "4i", 0.2782, 0, 0.9347], ["Si", "4i", 0.3453, 0, 0.6963]], "relaxed_in": "r²SCAN", "before_relaxation": {"source": "a calculated one from the Alexandria database", "space_group": "C2/m", "cell": {"a": 11.265, "b": 4.068, "c": 8.402, "beta": 112.36}, "sites": [["La", "2a", 0, 0, 0], ["La", "4i", 0.3733, 0, 0.3062], ["Ni", "4i", 0.1656, 0, 0.4387], ["Ni", "4i", 0.2798, 0, 0.9344], ["Si", "4i", 0.3469, 0, 0.6966]]}}, "values": {"formation_energy_eV_per_atom": -0.582, "energy_above_hull_meV_per_atom": 37, "cohesive_energy_eV_per_atom": 5.0, "band_gap_eV": 0.0, "states_at_fermi_level_per_eV_per_atom": 0.79, "unenhanced_sommerfeld_coefficient_mJ_per_K2_per_mol_of_atoms": 1.86, "density_g_per_cm3": 6.64, "volume_Å3_per_atom": 19.65, "magnetic_order": "none", "dimensions_of_bonding": 3, "is_polar": false, "nearest_neighbours_Å": {"Ni–Si": 2.29, "La–Ni": 2.86}, "neighbours": {"La1": "8 Ni (4 at 3.11, 2 at 3.39 and 2 at 3.43 Å), 4 Si at 3.20 Å and 8 La (4 at 3.92, 2 at 4.03 and 2 at 4.05 Å)", "La2": "8 Ni (6 at 2.86 to 3.12 and 2 at 3.70 Å), 4 Si (1 at 3.18, 2 at 3.20 and 1 at 3.40 Å) and 6 La (1 at 3.43 and 5 at 3.92 to 4.05 Å)", "Ni1": "3 Si (2 at 2.29 and 1 at 2.31 Å), 2 Ni at 2.65 Å and 6 La at 2.92 to 3.70 Å", "Ni2": "1 Si at 2.38 Å, 2 Ni at 2.49 Å and 6 La at 2.86 to 3.39 Å", "Si": "4 Ni (2 at 2.29, 1 at 2.31 and 1 at 2.38 Å) and 5 La (1 at 3.18 and 4 at 3.20 Å) [1 more La at 3.40 Å]"}, "shortest_distances_of_other_pairs_Å": {"Si–Si": 3.76}, "lowest_mixture_of_other_formulas": [{"formula": "La3Ni3Si2", "space_group": "Pnma", "share_of_atoms": 0.618, "formation_energy_eV_per_atom": -0.661, "structure_is_from": "Alexandria"}, {"formula": "LaNi2Si", "space_group": "R-3m", "share_of_atoms": 0.271, "formation_energy_eV_per_atom": -0.661}, {"formula": "La7Ni16", "space_group": "I-42m", "share_of_atoms": 0.111, "formation_energy_eV_per_atom": -0.278, "structure_is_from": "the Materials Project"}], "energy_above_that_mixture_meV_per_atom": 37}, "notes_on_the_results": {"notes": ["The relaxed crystal is itself among the listed phases, one from Alexandria.", "No lower state came from starting with parallel or opposed spins."]}, "run_times": {"relaxation_and_ground_state": ["The learned potential PET-OMat, first guess at the structure, which DFT may not use (9 atoms): 7 s on 4 vCPUs (Intel Xeon).", "r²SCAN single point, 3 runs (9 atoms): from 15 s (240 k-points, light settings) to 22 s (54 k-points, spin-polarised) on 4 vCPUs (AMD EPYC), summing to 55 s.", "r²SCAN single point, 9 runs: from 12 s (9 atoms, 240 k-points, spin-polarised, light settings) to 17 s (18 atoms, 120 k-points, spin-polarised, light settings) on 16 vCPUs (AMD EPYC), summing to 2.1 min.", "r²SCAN relaxation (9 atoms, 240 k-points, 6 steps): 18 s on 16 vCPUs (AMD EPYC).", "r²SCAN single point with band energies (9 atoms, 240 k-points, bands at 314 k-points): 15 s on 16 vCPUs (AMD EPYC).", "Together these used 47 vCPU-minutes."]}}